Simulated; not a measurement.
{"formula": "C8H10BaN4O8", "space_group": "P-1", "property": "orbital make-up of the electronic states", "method": {"name": "r²SCAN+rVV10, with Löwdin's projections of the states", "program": "our DFT code", "known_error": "In our tests on 61 crystals, our DFT code and VASP agreed within 0.05 eV on a centre and 1 point on a share nine times in ten, but another choice of orbitals often changes a share by 10 to 60% of itself, and typically moves a centre by 0.1 eV, or by 0.3 for an early metal's d and 0.7 for a metal's p."}, "notes": ["Our DFT code projects the states on free atoms' orbitals, made orthogonal by Löwdin's method, and our own script averages over energy, so counts and shares are approximate.", "A shell's centre is the mean energy of the middle 80% of its filled states, over all its element's atoms, and its marks are the means around their 10% and 90% points. Its count includes its share of the bonds, so a formally empty shell has one too.", "Energies are from the valence-band top, and states are counted down to −12 eV, or −17 for Ba 5p. A shell may have gaps between its marks, so its centre is a mean and needn't be a level. Weight in a distant band can pull a mark far out, and the centre too.", "The shares of the highest filled and the lowest empty state are means over any states that are degenerate with them. Those within 0.3 eV can differ, since a flatter band nearby can outweigh that state.", "The rest of the states lies in shells that aren't named, such as most elements' outer s, or in no orbital, as between the atoms. Most metals' empty p shells aren't projected on, so their neighbours' counts and shares take in part of that weight.", "The empty d shell of Ba is projected on for the shares, and not for the counts.", "The d shell of Ba is wide enough to take in part of the neighbours' states, so its weight in the filled states can be too high.", "These states are calculated without spin–orbit coupling, which would split Ba 5p.", "The remaining notes are on the crystal's structure and ground state.", "The gap in r²SCAN+rVV10 is typically 20 to 30% too narrow, by our tests."], "caution": "Some of these results are doubtful; see the notes after them.", "structure": {"cell": {"a": 7.329, "b": 9.653, "c": 9.749, "alpha": 64.34, "beta": 71.92, "gamma": 81.04}, "sites": [["Ba", "2i", 0.2135, 0.385, 0.1118], ["C", "2i", 0.1069, 0.3017, 0.7932], ["C", "2i", 0.0971, 0.2745, 0.559], ["C", "2i", 0.149, 0.1189, 0.628], ["C", "2i", 0.187, 0.0568, 0.7746], ["C", "2i", 0.3056, 0.9397, 0.2011], ["C", "2i", 0.3398, 0.8783, 0.35], ["C", "2i", 0.3952, 0.7248, 0.4195], ["C", "2i", 0.3923, 0.6902, 0.1883], ["O", "2i", 0.0828, 0.3822, 0.8687], ["O", "2i", 0.0649, 0.3451, 0.4252], ["O", "2i", 0.1648, 0.663, 0.8315], ["O", "2i", 0.2417, 0.9191, 0.8466], ["O", "2i", 0.2546, 0.0765, 0.1273], ["O", "2i", 0.4273, 0.6577, 0.5547], ["O", "2i", 0.4356, 0.2052, 0.2996], ["O", "2i", 0.4221, 0.6077, 0.1132], ["N", "2i", 0.0784, 0.3595, 0.6475], ["N", "2i", 0.1638, 0.1523, 0.8519], ["N", "2i", 0.3309, 0.8386, 0.1279], ["N", "2i", 0.4201, 0.636, 0.334], ["H", "2i", 0.0327, 0.4741, 0.6066], ["H", "2i", 0.1933, 0.1116, 0.9608], ["H", "2i", 0.1876, 0.7601, 0.8328], ["H", "2i", 0.1615, 0.0476, 0.5656], ["H", "2i", 0.2475, 0.6612, 0.732], ["H", "2i", 0.3255, 0.9522, 0.4099], ["H", "2i", 0.3039, 0.8765, 0.0188], ["H", "2i", 0.4535, 0.8483, 0.7439], ["H", "2i", 0.4722, 0.5236, 0.38], ["H", "2i", 0.477, 0.2419, 0.3639]], "relaxed_in": "r²SCAN+rVV10", "starting_structure": "a measured one from the Crystallography Open Database"}, "values": {"filled_shells": {"Ba 5p": {"electrons_per_atom": 6.0, "centre_eV": -10.94, "lower_mark_eV": -11.4, "upper_mark_eV": -9.5}, "C 2p": {"electrons_per_atom": 2.2, "centre_eV": -5.99, "lower_mark_eV": -10.5, "upper_mark_eV": -0.9}, "O 2p": {"electrons_per_atom": 4.8, "centre_eV": -3.73, "lower_mark_eV": -7.7, "upper_mark_eV": -1.3}, "N 2p": {"electrons_per_atom": 3.9, "centre_eV": -6.43, "lower_mark_eV": -11.6, "upper_mark_eV": -1.6}, "H 1s": {"electrons_per_atom": 0.5, "centre_eV": -7.34, "lower_mark_eV": -10.3, "upper_mark_eV": -4.6}}, "shares_within_0.3_eV_of_the_valence_band_top_percent": {"C 2p": 57, "O 2p": 35, "N 2p": 6, "the rest": 1}, "shares_within_0.3_eV_of_the_conduction_band_bottom_percent": {"C 2p": 58, "O 2p": 20, "N 2p": 12, "Ba 5d": 2, "H 1s": 1, "the rest": 7}, "shares_of_the_highest_filled_state_percent": {"C 2p": 62, "O 2p": 30, "N 2p": 7, "the rest": 1}, "shares_of_the_lowest_empty_state_percent": {"C 2p": 57, "O 2p": 19, "N 2p": 12, "Ba 5d": 3, "H 1s": 1, "the rest": 8}}, "ground_state": {"method": "r²SCAN+rVV10", "program": "our DFT code", "energy_above_hull_meV_per_atom": 69, "magnetic_order": "none"}, "notes_on_the_results": {"notes": ["What a shell has below the lowest energy that is counted, as in the 2s bands of N, O and F, is left out, so its count can be short. That limit may run through a band here, so the marks and centres of C 2p, N 2p and H 1s may depend on it.", "The highest energy at which Ba 5p holds most of the states is −10.74 eV, and the next band begins 1.05 eV above that."]}, "run_times": {"this_property": ["Our DFT code, r²SCAN+rVV10 single point with density of states, 2 runs (62 atoms, 36 k-points, 392-point k-mesh for the density of states): 3.0 to 3.2 min each on 16 vCPUs (AMD EPYC).", "Of these, the runs added for the analysis of the shells (methods run: r²SCAN+rVV10) used 52 vCPU-minutes.", "Of these, the runs added for the analysis of the band edges (methods run: r²SCAN+rVV10) used 49 vCPU-minutes.", "A calculation may also rest on runs that weren't added for it."]}}